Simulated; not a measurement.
{"formula": "Sc4GeS2", "space_group": "Cmcm", "property": "dilute substitutional solute", "of": {"solute": "N", "on_the_site_of": "S"}, "method": {"name": "r²SCAN supercell, relaxed in a fixed cell and corrected for its strain", "program": "dft", "known_error": "In pure non-magnetic metals, plain r²SCAN missed 22 measured heats of solution by 0.13 eV on average and up to 0.5, 32 changes of volume by 0.6 Å³ and up to 3.8, with transition metals' the worst, and 18 bindings with a vacancy by 0.07 eV and up to 0.2, and all three heats at saturation were 0.3 to 0.7 eV too high; no compound was checked."}, "notes": ["One atom of N took the place of one of S in a supercell of 70 atoms that repeats every 11.1 Å, and the atoms were relaxed in the fixed cell."], "structure": {"cell": {"a": 3.733, "b": 11.962, "c": 12.177}, "sites": [["Sc", "4a", 0, 0, 0], ["Sc", "4c", 0, 0.4458, 0.25], ["Sc", "8f", 0, 0.2715, 0.6231], ["Ge", "4c", 0, 0.1085, 0.25], ["S", "8f", 0, 0.3647, 0.0605]], "relaxed_in": "r²SCAN", "starting_structure": "a calculated one from the Alexandria database"}, "values": {"replaces": "S", "heat_of_solution_from_its_element_eV": -3.77, "chemical_potential_of_the_replaced_atom_for_that_heat_from_its_element_eV": -4.25, "heat_of_solution_at_saturation_eV": 0.64, "change_of_volume_Å3_per_solute_atom": -14.5}, "ground_state": {"method": "r²SCAN", "program": "dft", "energy_above_hull_meV_per_atom": 27, "magnetic_order": "none"}, "notes_on_the_results": {"notes": ["Its heat of solution on S is −3.77 eV, counted from N₂ molecules, so dissolving it gives off heat. By these energies the host lies above a mixture of other phases, and so can't grow in equilibrium. The conditions that those would set stand in for its growth, with a chemical potential, counted from the element at 0 K, of −4.25 eV for S. At saturation the heat on S is 0.64 eV, with chemical potentials, counted from the elements at 0 K, of −4.40 eV for N and −4.25 eV for S, in equilibrium with elemental Sc, solid ScS (structure by analogy) and solid Sc₆N₅ from Alexandria. That heat depends on how stable solid ScS and solid Sc₆N₅ really are, for which only a predicted structure was used. The higher the heat at saturation, the less dissolves there. The other elements' sites weren't calculated, and may be cheaper. The host lies 27 meV per atom above its competing phases of other formulas, and is taken as level with them for the chemical potentials, which is a convention: setting them by the host and some of those phases could move a heat by many times that much.", "Relaxing moves the nearest atoms: 6 Sc by 0.25 Å inwards on average. The N ends 0.06 Å off the site, and as nearest neighbours has 6 Sc at 2.24 to 2.35 Å. By the cell's stress and the host's bulk modulus, each atom of N would shrink the crystal by 14.5 Å³, or 75% of a mean atom's volume. For the fixed cell's strain, 0.03 eV has been taken off its energy there. For a large misfit, larger cells changed the heats by up to 0.2 eV in our three tests, and may change them by more. The solute is set against the supercell relaxed without it, which lies 0.02 eV under the undistorted crystal. This state has no moments, and no run started with one on the solute.", "No site between the atoms was calculated. The cell was relaxed again after the N had been pushed 0.3 Å off its place, so that no symmetry could hold it. That gained no more than 0.02 eV. A lower form may still have been missed. Zero-point motion and the entropy of vibrations are left out."]}, "run_times": {"this_property": ["Choice of a supercell: 2 s on 16 vCPUs (AMD EPYC).", "r²SCAN single point (14 atoms, 640 k-points): 31 s on 4 vCPUs (AMD EPYC 9R45).", "r²SCAN single point, 5 runs: from 13 s (14 atoms, 640 k-points) to 13 min (70 atoms, 16 k-points, spin-polarised) on 16 vCPUs, summing to 19 min.", "r²SCAN relaxation in a fixed cell, 3 runs (70 atoms, 16 k-points): from 71 s (4 steps) to 2.4 min (8 steps) on 16 vCPUs, summing to 5.2 min.", "Together these used 6.4 vCPU-hours.", "Its runs, timed or not, include those on the perfect crystal, but not any shared ones behind its elements' energies and its competing phases."]}}